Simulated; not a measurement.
{"formula": "La3Ni2In7", "space_group": "Cmmm", "property": "electric field gradients and quadrupole couplings", "method": {"name": "r²SCAN", "program": "our DFT code", "known_error": "In our tests on 74 crystals, 83 quadrupole couplings of various elements lay typically 10% from the measured ones, and within 25% four times in five, though small ones can be far off."}, "notes": ["The gradients are for atoms at rest. Vzz is the tensor's principal value of largest size. A coupling is the size of eQVzz/h, for the isotope's tabulated quadrupole moment Q (Stone, IAEA, INDC(NDS)-0833, 2021). A site's number counts its element's sites in the structure's order.", "Spin–orbit coupling is left out, which can move the gradients at and beside In. In our tests it moved some heavy elements' by next to nothing, and Bi's in Bi₂Se₃ by over half.", "The gradient at Ni is less sure than the known error says. In our repeats of gradients over 0.3 × 10²¹ V/m² that passed our other checks, our DFT code's and VASP's sizes differed by over a quarter at 17 of 48 sites of Ni and 12 of 44 of Ir, against 4% of all others."], "caution": "Some of these results are doubtful; see the notes after them.", "structure": {"cell": {"a": 4.637, "b": 27.92, "c": 4.621}, "sites": [["La", "2a", 0, 0, 0], ["La", "4j", 0, 0.3186, 0.5], ["Ni", "4i", 0, 0.1291, 0], ["In", "2c", 0.5, 0, 0.5], ["In", "4i", 0, 0.2198, 0], ["In", "4i", 0, 0.4119, 0], ["In", "4j", 0, 0.0884, 0.5]], "relaxed_in": "r²SCAN", "starting_structure": "a calculated one from the Open Quantum Materials Database"}, "values": {"sites": {"La1": {"Vzz_1e21_V_per_m2": 1.15, "asymmetry": 0.25, "isotope": "139La", "quadrupole_coupling_size_MHz": 5.75, "highest_NQR_line_MHz": 1.22}, "La2": {"Vzz_1e21_V_per_m2": 4.04, "asymmetry": 0.15, "isotope": "139La", "quadrupole_coupling_size_MHz": 20.1, "highest_NQR_line_MHz": 4.3}, "Ni": {"Vzz_1e21_V_per_m2": -2.04, "asymmetry": 0.07, "isotope": "61Ni", "quadrupole_coupling_size_MHz": 8.0, "highest_NQR_line_MHz": 4.0}, "In1": {"Vzz_1e21_V_per_m2": 12.5, "asymmetry": 0.0, "Vzz_axis": "along b", "isotope": "115In", "quadrupole_coupling_size_MHz": 234, "highest_NQR_line_MHz": 39.0}, "In2": {"Vzz_1e21_V_per_m2": -7.29, "asymmetry": 0.08, "Vzz_axis": "along b (towards a neighbouring Ni)", "isotope": "115In", "quadrupole_coupling_size_MHz": 136, "highest_NQR_line_MHz": 22.7}, "In3": {"Vzz_1e21_V_per_m2": 16.6, "asymmetry": 0.59, "Vzz_axis": "along c", "isotope": "115In", "quadrupole_coupling_size_MHz": 309, "highest_NQR_line_MHz": 50.1}, "In4": {"Vzz_1e21_V_per_m2": 16.6, "asymmetry": 0.7, "Vzz_axis": "along a", "isotope": "115In", "quadrupole_coupling_size_MHz": 310, "highest_NQR_line_MHz": 49.6}}}, "ground_state": {"method": "r²SCAN", "program": "our DFT code", "energy_above_hull_meV_per_atom": 21, "magnetic_order": "none"}, "notes_on_the_results": {"notes": ["By Löwdin's projections, In1's p orbital along the axis of Vzz holds 0.54 electrons, and the two across it 0.70 each on average; In3's p orbital along the axis of Vzz holds 0.58 electrons, and the two across it 0.78 each on average; In4's p orbital along the axis of Vzz holds 0.58 electrons, and the two across it 0.78 each on average. These counts move charge from anions to cations, so they compare only between sites with like neighbours, and to about 0.03 electron. In our tests an imbalance of under 0.2 electron followed the gradient poorly.", "At La1, La2 and Ni, a coarser mesh of k-points may change the gradient by up to a quarter, or by 0.04 × 10²¹ V/m² where it is small."]}, "run_times": {"this_property": ["Our DFT code, r²SCAN single point with electric field gradients (12 atoms, 630 k-points): 28 s on 16 vCPUs (AMD EPYC).", "Our DFT code, r²SCAN single point with electric field gradients (12 atoms, 288 k-points): 58 s on 4 vCPUs (AMD EPYC).", "Our DFT code, r²SCAN single point (12 atoms, 288 k-points): 64 s on 4 vCPUs (AMD EPYC).", "Together these used 16 vCPU-minutes."]}}